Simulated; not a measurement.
{"formula": "La3Mg", "space_group": "I4/mmm", "property": "Bader charges", "method": {"name": "r²SCAN, with Bader's analysis of the density", "program": "our DFT code", "known_error": "In our tests on over 100 crystals, our DFT code's and VASP's mean charges of an element differed by 0.01 e in the median, and by about 0.3 e at most, in perchlorates, where our DFT code's match a calculation with all the electrons."}, "notes": ["Sites are numbered by element in the order of the structure's list, and are given only where an element's atoms differ by 0.05 e or more.", "A Bader charge is not an oxidation state: in a salt it's usually smaller, and in an alloy it also counts how the atoms share the space.", "Our own script averages the atoms' charges, and gives any maximum of the density on a bond between two like atoms of a non-metal or metalloid to those atoms.", "Electrons between the atoms, as in an electride, count as an atom's unless the density has a maximum there."], "structure": {"cell": {"a": 5.081, "c": 20.779}, "sites": [["La", "4c", 0, 0.5, 0], ["La", "4d", 0, 0.5, 0.25], ["La", "4e", 0, 0, 0.1268], ["Mg", "4e", 0, 0, 0.3735]], "relaxed_in": "r²SCAN", "starting_structure": "a calculated one from the Alexandria database"}, "values": {"mean_charges_e": {"La": 0.16, "Mg": -0.49}, "charges_of_unlike_sites_e": {"La1": 0.21, "La2": 0.14, "La3": 0.14}, "mean_basin_volumes_Å3": {"La": 35.0, "Mg": 29.1}}, "ground_state": {"method": "r²SCAN", "program": "our DFT code", "energy_above_hull_meV_per_atom": 35, "magnetic_order": "none"}, "notes_on_the_results": {"notes": ["The remaining notes are on the crystal's structure and ground state.", "Another structure of this formula, one built by analogy with a form of Tb₃Mg, in space group P4/mmm, lies 29 meV per atom below the crystal."]}, "run_times": {"this_property": ["Our DFT code, r²SCAN single point with Bader charges (8 atoms, 392 k-points): 15 s on 4 vCPUs (AMD EPYC)."]}}